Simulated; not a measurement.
{"formula": "LiNiPO4", "space_group": "Cmcm", "property": "refractive index and optical absorption", "method": {"name": "r²SCAN+U by independent particles, moved to HSE06's gap, without excitons, local fields, phonons or spin–orbit coupling", "program": "dft", "known_error": "We have no test on magnets, and in our tests on 54 other crystals with direct gaps over 1.2 eV, it missed the refractive index measured below the gap by 3% on average."}, "notes": ["In a magnet one shift for all transitions is crude, and those within an ion's own shell, which colour many such crystals, are missing.", "The onsets share the error of HSE06's gap. In our tests on 44 magnetic insulators of 3d metals, HSE06 missed the measured gap, mostly an edge of absorption, by 0.7 eV on average, and was usually too wide.", "The remaining notes are on the crystal's structure and ground state.", "The measured crystal that matches it was made under high pressure, and may be only metastable at normal pressure.", "In our tests on oxides of divalent Mn or Ni, the gap in r²SCAN with a U was mostly too narrow, by up to 1.8 eV.", "r²SCAN+U can choose the wrong magnetic order, or give one to a crystal that really has none."], "structure": {"cell": {"a": 5.376, "b": 8.143, "c": 6.11}, "sites": [["Li", "4c", 0, 0.3295, 0.25], ["Ni", "4a", 0, 0, 0], ["P", "4c", 0, 0.6491, 0.25], ["O", "8f", 0, 0.2462, 0.5443], ["O", "8g", 0.2308, 0.531, 0.25]], "relaxed_in": "r²SCAN+U (U = 2.4 eV on Ni)", "starting_structure": "a measured one from the Crystallography Open Database"}, "values": {"refractive_index_at_long_wavelengths": 1.73, "electronic_permittivity": 2.98, "refractive_index_at_589_nm": 1.74, "refractive_index_at_589_nm_by_polarisation": {"along a": 1.74, "along b": 1.75, "along c": 1.74}, "birefringence_at_long_wavelengths": 0.014, "birefringence_at_589_nm": 0.013, "abbe_number": 61, "onset_of_direct_absorption_at_1_per_μm_eV": 5.55, "onset_above_band_gap_eV": 0.47, "onset_of_direct_absorption_at_10_per_μm_eV": 6.03, "direct_absorption_at_589_nm_per_μm": 0, "efficiency_of_an_ideal_solar_cell_0.5_μm_thick_by_direct_absorption_percent": 0.0}, "measured": ["Measured on LiNiPO4 (Pnma): refractive index 1.713 (single crystal, at 632.8 nm, greatest principal value, Brewster angle).", "Measured on LiNiPO4 (Pnma): refractive index 1.698 (single crystal, at 632.8 nm, least principal value, Brewster angle).", "Measured on LiNiPO4 (Pnma): refractive index 1.709 (single crystal, at 632.8 nm, middle principal value, Brewster angle)."], "ground_state": {"method": "r²SCAN+U", "program": "dft", "energy_above_hull_meV_per_atom": 0, "magnetic_order": "antiferromagnetic"}, "notes_on_the_results": {"notes": ["Every transition is moved up by 1.29 eV, which makes the least direct gap 5.31 eV, as in HSE06. The band gap in HSE06 is 5.07 eV, and without phonons nothing is absorbed between the two.", "The transition across r²SCAN+U's least direct gap is forbidden or nearly so: its Kane energy 2|p|²/m is under 0.01 eV. The first transition at that point whose mean Kane energy is 1 eV or more lies 2.14 eV higher.", "The polarisations' onsets lie close together: their spread, from where one reaches 1 per μm to where all do, is 0.04 eV.", "Up to 12 eV, the mean ε₂, smoothed, has peaks of 1.1 at 6.2 eV, 0.91 at 7.0 eV and 0.88 at 8.2 eV."]}, "run_times": {"this_property": ["HSE06 single point with band energies (28 atoms, 24 k-points, bands at 5 k-points, spin-polarised): 36 s on 16 vCPUs (AMD EPYC).", "r²SCAN+U single point with independent-particle optics, 2 runs (28 atoms, 144 k-points, spin-polarised): 25 s (1 k-point for the optics, 63 empty bands) and 9.6 min (87 empty bands) on 16 vCPUs (AMD EPYC).", "Together these used 2.8 vCPU-hours."]}}